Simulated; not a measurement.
{"formula": "Hf4CoCuP2", "space_group": "Pm", "property": "plasma frequency and Fermi velocity", "method": {"name": "r²SCAN", "program": "The DFT code and BoltzTraP2 26.3.1", "known_error": "In our tests on 28 metals, its plasma frequencies missed the measured ones by 13% in the median and were mostly too high, most of all in the magnets Fe and FeSn, at 1.7 and 2.6 times the measured."}, "notes": ["BoltzTraP2 interpolated the bands from 1738 irreducible k-points. The sums over the Fermi surface are at 300 K, without spin–orbit coupling. The plasma frequency is Drude's, unscreened. All electrons are taken to have one mean free path λ, which isn't calculated. Correlations that make electrons heavier are left out.", "These are the figures of the magnetic order that is given, and can change much with that order.", "The remaining notes are on the crystal's structure and ground state.", "r²SCAN puts the magnetic metals Cr, Fe and Co too low in energy beside many of their compounds, so one that has been made can seem unstable, most of all where that element is among its competing phases."], "caution": "The crystal's structure or ground state is in some doubt; see the notes after the results.", "structure": {"cell": {"a": 5.171, "b": 3.579, "c": 7.445, "beta": 109.33}, "sites": [["Hf", "1a", 0, 0, 0], ["Hf", "1a", 0.4993, 0, 0.4857], ["Hf", "1b", 0.0597, 0.5, 0.6299], ["Hf", "1b", 0.5702, 0.5, 0.1463], ["Co", "1a", 0.9222, 0, 0.3613], ["Cu", "1b", 0.6422, 0.5, 0.7778], ["P", "1a", 0.4188, 0, 0.8588], ["P", "1b", 0.1413, 0.5, 0.2772]], "relaxed_in": "r²SCAN", "starting_structure": "a calculated one from the Open Quantum Materials Database"}, "values": {"plasma_frequency_eV": 2.02, "rms_fermi_velocity_1e5_m_per_s": 2.29, "resistivity_times_mean_free_path_1e-16_ohm_m2": 29.6, "lowest_plasma_frequency_eV": 1.3, "highest_plasma_frequency_eV": 2.52, "resistivity_times_mean_free_path_along_best_axis_1e-16_ohm_m2": 20.2, "resistivity_times_mean_free_path_along_worst_axis_1e-16_ohm_m2": 62.6}, "ground_state": {"method": "r²SCAN", "program": "dft", "energy_above_hull_meV_per_atom": 16, "magnetic_order": "antiferromagnetic"}, "notes_on_the_results": {"notes": ["The plasma frequency is 2.52 eV along b, 2.04 at 4° from a and 1.30 at 4° from the normal to the ab plane, with a root mean square of 2.02. On their own k-mesh, these sums have 0.48 states per eV and atom at the Fermi level.", "The resistivity times λ is 20.2 × 10⁻¹⁶ Ω m² along b, 27.7 at 3° from a and 62.6 at 3° from the normal to the ab plane, with a harmonic mean of 29.6.", "The remaining notes are on the crystal's structure and ground state.", "DFT often gives a metal weak moments that the real one lacks, so this one's may not be real."]}, "run_times": {"this_property": ["r²SCAN single point with band energies, 11 runs (16 atoms, 384 k-points, spin-polarised): from 2.6 min (bands at 93 k-points) to 5.6 min (bands at 434 k-points) on 16 vCPUs, summing to 43 min.", "BoltzTraP2, band interpolation and Boltzmann transport, 4 runs (16 atoms): from 3 s (14 bands, 93 irreducible k-points) to 18 s (16 bands, 1,738 irreducible k-points) on 4 vCPUs (AMD EPYC), summing to 30 s.", "Together these used 12 vCPU-hours."]}}